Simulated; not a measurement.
{"formula": "Mg6RhPd2", "space_group": "P-3m1", "property": "Bader charges", "method": {"name": "r²SCAN, with Bader's analysis of the density", "program": "our DFT code", "known_error": "In our tests on over 100 crystals, our DFT code's and VASP's mean charges of an element differed by 0.01 e in the median, and by about 0.3 e at most, in perchlorates, where our DFT code's match a calculation with all the electrons."}, "notes": ["Sites are numbered by element in the order of the structure's list, and are given only where an element's atoms differ by 0.05 e or more.", "A Bader charge is not an oxidation state: in a salt it's usually smaller, and in an alloy it also counts how the atoms share the space.", "Our own script averages the atoms' charges, and gives any maximum of the density on a bond between two like atoms of a non-metal or metalloid to those atoms.", "Electrons between the atoms, as in an electride, count as an atom's unless the density has a maximum there."], "structure": {"cell": {"a": 4.567, "c": 8.527}, "sites": [["Mg", "2c", 0, 0, 0.2985], ["Mg", "2d", "1/3", "2/3", 0.087], ["Mg", "2d", "1/3", "2/3", 0.4376], ["Rh", "1a", 0, 0, 0], ["Pd", "2d", "1/3", "2/3", 0.7622]], "relaxed_in": "r²SCAN", "starting_structure": "a calculated one from the Alexandria database"}, "values": {"mean_charges_e": {"Mg": 1.46, "Rh": -2.22, "Pd": -3.28}, "charges_of_unlike_sites_e": {"Mg1": 1.46, "Mg2": 1.56, "Mg3": 1.37}, "mean_basin_volumes_Å3": {"Mg": 6.8, "Rh": 30.3, "Pd": 41.5}}, "ground_state": {"method": "r²SCAN", "program": "our DFT code", "energy_above_hull_meV_per_atom": 51, "magnetic_order": "none"}, "run_times": {"this_property": ["Our DFT code, r²SCAN single point with Bader charges (9 atoms, 726 k-points): 21 s on 4 vCPUs (AMD EPYC)."]}}